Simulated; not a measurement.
{"formula": "CoNiIr", "space_group": "Imm2", "property": "optical response and colour of a metal", "method": {"name": "r²SCAN", "program": "dft", "known_error": "In our tests on 21 metals, its reflectance near 633 nm missed the measured one by 4 percentage points in the median, but by 19 to 28 in copper, TiN and AuAl₂, and in an earlier test by 38 in VN."}, "notes": ["The spectrum is that of independent particles, without local fields or spin–orbit coupling. The free electrons' damping isn't calculated, but taken as 0.1 eV. The transitions between bands are smeared by 0.1 eV, and their lifetimes, which would smooth peaks and dips, are left out.", "A reflectance is a flat surface's at normal incidence, and the colour is that of its mirror reflection in daylight. They and ε are means over polarisations. The film is free-standing and has that mean ε, and the sunlight is AM1.5G. The sphere is far smaller than the wavelength, and a value for a range is a mean over photon energy.", "These are the figures of the magnetic order that is given, and can change much with that order. The plasma energy and colour can be far off if the moments are false.", "The lowest plasmon is taken as the first energy at which ε₁ rises through zero with an ε₂ under 2, or under 5 if that zero is sharp. The strongest peak of energy loss can lie far higher. Over 8 eV ε₁ often grazes zero, so the plasmon can be many eV wide, and another zero could have counted. Its energy hasn't been tested against measurement.", "The remaining notes are on the crystal's structure and ground state.", "r²SCAN puts the magnetic metals Cr, Fe and Co too low in energy beside many of their compounds, so one that has been made can seem unstable, most of all where that element is among its competing phases.", "The magnetic orders were compared without spin–orbit coupling, which is strong on Ir, and can change which is lowest.", "r²SCAN can give a metal moments that are too large, or that the real one lacks, and can choose the wrong order."], "values": {"unscreened_plasma_energy_of_free_electrons_eV": 5.55, "least_unscreened_plasma_energy_over_polarisations_eV": 4.54, "polarisation_of_plasmon_and_onset": "along a", "lowest_plasmon_eV": 21.67, "interband_onset_eV": null, "reflectance_percent": {"450 nm": 65, "550 nm": 66, "633 nm": 69, "650 nm": 69}, "permittivity_at_633_nm": {"ε1": -13, "ε2": 30}, "interband_ε2": {"0.5 eV": 100, "0.75 eV": 85, "1 eV": 63, "1.25 eV": 49, "1.5 eV": 40, "2 eV": 29, "3 eV": 18, "5 eV": 5.9}, "plasmonic_quality_−ε1/ε2_at_633_nm": 0.44, "colour_CIELAB": {"L*": 85, "a*": 1, "b*": 1, "C*": 2}, "sunlight_absorbed_by_an_opaque_piece_percent": 29, "daylight_through_a_10_nm_film_percent": 15, "width_of_hyperbolic_range_eV": 0.0, "absorption_of_a_small_sphere_in_water_um2_per_um3": {"400 to 700 nm": 10, "700 to 1350 nm": 2.9}, "mean_interband_ε2_from_800_to_2500_nm": 65}, "structure": {"cell": {"a": 2.596, "b": 3.648, "c": 7.671}, "sites": [["Co", "2a", 0, 0, 0], ["Ni", "2a", 0, 0, 0.335], ["Ir", "2a", 0, 0, 0.6669]], "relaxed_in": "r²SCAN", "starting_structure": "a calculated one from the Alexandria database"}, "ground_state": {"method": "r²SCAN", "program": "dft", "energy_above_hull_meV_per_atom": 63, "magnetic_order": "ferromagnetic"}, "notes_on_the_results": {"notes": ["The free electrons' plasma energy is 5.55 eV (6.8 along a, 5.1 along b and 4.5 along c). The plasmon is given for light polarised along a, where the crystal conducts best. That polarisation's ε₁ first rises through zero at 8.35 eV, but with an ε₂ of 3.3 that is too damped to count as a plasmon. With such a loss a zero counts only if its width is under a fifth of its energy, and this one's width is 3.04 eV. The lowest zero that is sharp, or has little loss, is the plasmon at 21.67 eV.", "For light polarised along a, the ε₂ of the transitions between bands is already over 1 at 0.3 eV, the lowest energy that is looked at, so no onset is given. A clear window, in which it stays under 1 just above the plasmon, is looked for only where the plasmon lies under 5 eV.", "The absorption of a small sphere of it in water has no strong, clear peak between 0.5 and 5 eV, but rises to 87 μm² per μm³ by 5 eV. The sphere's plasmon needs ε₁ near −3.5 and a small ε₂."]}, "run_times": {"this_property": ["r²SCAN single point with independent-particle optics (3 atoms, 6,000 k-points, 58 bands, k·p interpolation between the k-points, spin-polarised): 69 s on 16 vCPUs (AMD EPYC)."]}}